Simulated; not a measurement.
{"formula": "TaNb2W", "space_group": "F-43m", "property": "Bader charges", "method": {"name": "r²SCAN, with Bader's analysis of the density", "program": "our DFT code", "known_error": "In our tests on over 100 crystals, our DFT code's and VASP's mean charges of an element differed by 0.01 e in the median, and by about 0.3 e at most, in perchlorates, where our DFT code's match a calculation with all the electrons."}, "notes": ["Sites are numbered by element in the order of the structure's list, and are given only where an element's atoms differ by 0.05 e or more.", "A Bader charge is not an oxidation state: in a salt it's usually smaller, and in an alloy it also counts how the atoms share the space.", "Our own script averages the atoms' charges, and gives any maximum of the density on a bond between two like atoms of a non-metal or metalloid to those atoms.", "Electrons between the atoms, as in an electride, count as an atom's unless the density has a maximum there.", "The values leave out spin–orbit coupling."], "structure": {"cell": {"a": 6.523}, "sites": [["Ta", "4a", 0, 0, 0], ["Nb", "4b", 0.5, 0.5, 0.5], ["Nb", "4c", 0.25, 0.25, 0.25], ["W", "4d", 0.75, 0.75, 0.75]], "relaxed_in": "r²SCAN", "starting_structure": "a calculated one from the Open Quantum Materials Database"}, "values": {"mean_charges_e": {"Ta": 0.26, "Nb": 0.39, "W": -1.03}, "charges_of_unlike_sites_e": {"Nb1": 0.48, "Nb2": 0.29}, "mean_basin_volumes_Å3": {"Ta": 16.8, "Nb": 15.8, "W": 21.0}}, "ground_state": {"method": "r²SCAN", "program": "our DFT code", "energy_above_hull_meV_per_atom": 20, "magnetic_order": "none"}, "run_times": {"this_property": ["Our DFT code, r²SCAN single point with Bader charges (4 atoms, 15×15×15 k-mesh): 16 s on 4 vCPUs (AMD EPYC)."]}}